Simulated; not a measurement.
{"film": "amorphous InGaZnO₄ (cooled at 270 K/ps)", "defect": "one added H", "method": "Plane-wave PAW DFT in VASP 6.6.1, with the potentials In_d, Ga_d_GW, Zn, O and H, at 450 eV, in a periodic amorphous cell of about 72 metal atoms, made self-consistent at the one k-point (¼, ¼, ¼). Each run begins with a rough one in PBEsol, which in a charged cell gives a BRMIX warning, as it starts from neutral atoms. Every run is a single point at a structure that r²SCAN relaxed in our DFT code, in a cell that a learned potential had quenched. A defect's structure is a minimum from a search about one site. It needn't be the lowest there, nor its charge the stable one. The cell has one defect for about 100 O, and a uniform background cancels any charge. Its O are matched to the perfect film's by the least movement, which also names any vacant site, and a distance from the defect is from the nearest of that site and its H. r²SCAN and LAK are meta-GGAs, and HSE06 is a screened hybrid. A shift is a core electron's binding energy, as XPS sees it, less its element's mean in the perfect cell. An initial-state shift has no hole, and is that of the depth of r²SCAN's 1s level, for the metals too. A shift with the hole comes from the cost in total energy of taking an electron from one atom's O 1s, In 3d, Ga 2p or Zn 2p shell and out of the cell, while the valence electrons relax, without spin, and the atoms and the other core electrons are held. That cost less the 1s level's depth is set against its mean over eight O, or two atoms of that metal, drawn at random from the perfect cell, and the difference is added to the initial-state shift. A defect's cell is aligned with the perfect one on the levels of the half of the atoms that lie furthest from the defect. The atoms described are any hydroxyl's O, the nearest metal to any H on metal and, where electrons are trapped, the nearby metal or pair of metals whose spheres gain most s electrons in r²SCAN. Beside an H, those must also match the metals that hold the electrons in our DFT code. If that leaves no O or no metal, the most changed one is added, which is that within 4 Å whose 1s level the defect moves most, up or down. In, Ga and Zn count as bonded to O within 2.65, 2.35 and 2.5 Å, and to H within 2.45, 2.2 and 2.25, and H to O within 1.3.", "film's_making": "The film is modelled by 8 cubic, periodic and stoichiometric cells of 168 atoms, with no surface and no hydrogen of their own. A learned potential cooled each from a melt, at 270 K/ps from 1,900 to 700 K, at no pressure. r²SCAN relaxed the cells to zero pressure, though a cube keeps a shear stress of about 1 GPa, and aged them: it put a vacancy (neutral, and +2) or a proton at each O, or a hydride beside each metal atom, relaxed, undid that and relaxed again, and kept any form that was over 0.04 eV lower with no O–O or metal–metal bond. A wider search can still find lower ones. A sputtered or ALD film isn't made so, and its structure may differ.", "known_errors": "An initial-state shift can have the wrong sign beside a defect: in our first 450 or so defects, r²SCAN's hole added 0.4 to 1.0 eV at a hydroxyl, and took 0.3 to 1.0 eV from a metal with trapped electrons, 0.2 ± 0.1 from a hydride's metal and 0.1 ± 0.2 from an O beside a vacancy. Beside a charged defect that was alone, with no free carriers, the shifts would be roughly 0.2 eV higher for each positive charge and lower for each negative one, which can be 100% of them, and that isn't added. The few drawn atoms leave the zero of the shifts with a hole unsure by about 0.04 eV, or 8% of a shift of 0.5 eV. In five defects' cells, a cutoff of 600 eV or four k-points moved r²SCAN's shifts by at most 0.01 eV, or 2% of their mean size. Between gases, such shifts were within about 5% of those of PySCF with all electrons, though each metal had only two or three gases. No larger cell was tried, and no second code has repeated a film.", "lab_check": "Against hydroxyls' measured O 1s shifts in eight crystalline hydroxides and oxyhydroxides, r²SCAN's were 14% (0.16 eV) off on average, mostly too small, which passes our bar of 25%. LAK's and HSE06's were 12% off. In amorphous InGaZnO₄, ZnGa₂O₄ and ZnAl₂O₄, seven separations of O 1s from a metal's line, less the same in that metal's own oxide, were 92% (0.23 eV) off in r²SCAN, which misses that bar, though the sources themselves scatter by 0.1 to 0.3 eV. The shifts of metal–metal bonds in GaSe and InSe had the right sign and were 33% too small, but are too few for a test. No shift at a vacancy or a hydride was checked.", "series": "XPS shifts: added H atoms in amorphous InGaZnO₄ (cooled at 270 K/ps)", "cell": {"name": "cell 1, site 88", "atoms_with_no_defect": "In24 Ga24 Zn24 O96", "side_Å": 13.06, "film's_density_g/cm³": 5.75}, "charge": "−1", "hydrogen_is": "a hydroxyl", "atoms_within_4_Å_of_the_defect_or_described_below,_by_their_numbers_in_this_cell,_xyz_in_Å": "H 168: 0.00 0.00 0.00; O 81: -0.94 0.09 0.23; O 128: 1.05 0.47 -2.00; Ga 41: -1.07 0.65 1.98; O 139: 2.17 0.06 1.55; Ga 42: -0.46 1.45 -2.38; O 88: 0.16 1.94 2.33; O 165: -0.87 2.86 -1.24; In 23: 2.98 0.71 -1.17; In 18: 1.09 -1.33 2.87; O 124: 2.29 2.43 -0.31; O 112: -1.67 -2.40 -1.69; O 89: -0.82 -0.65 3.22; O 120: 0.24 -2.97 1.80; O 133: -1.11 0.03 -3.41; In 16: -2.94 -2.07 0.11; In 6: 2.25 2.18 1.80; O 75: -3.43 1.54 -0.59; O 164: -2.77 1.22 2.58; In 22: -4.09 0.28 1.10", "about_this_form": ["Its H is bonded as at charge +1, and metals nearby trap the two further electrons. Except in Ga-rich films with no In, such forms nearly always lie over their site's form at +1 in HSE06, even with the Fermi level at the conduction edge."], "atoms": [{"line": "O 1s of atom 81", "is": "a hydroxyl's O", "neighbours_(and_how_many_O_each_metal_has)": "Ga at 1.83 Å (4 O); H at 0.969 Å", "from_the_defect_Å": 0.97, "in_the_perfect_film": "Ga at 1.84 Å (4 O), In at 2.02 Å (4 O), In at 2.20 Å (6 O)", "moved_from_there_Å": 1.61, "initial-state_shift_in_r²SCAN_eV": -0.09, "of_which_the_change_from_the_perfect_film_eV": -0.06, "shift_with_the_hole_eV": {"r²SCAN": 0.68, "LAK": 0.81, "HSE06": 0.66}}, {"line": "In 3d of atom 16", "is": "a metal with a share of the trapped electrons", "neighbours": "O at 2.11, 2.18 and 2.23 Å; nearest metal In at 2.80 Å", "from_the_defect_Å": 3.6, "in_the_perfect_film": "O at 2.02, 2.03, 2.09 and 2.13 Å; nearest metal Zn at 3.22 Å", "moved_from_there_Å": 0.27, "s_electrons_gained_in_r²SCAN": 0.17, "initial-state_shift_in_r²SCAN_eV": 0.0, "of_which_the_change_from_the_perfect_film_eV": -0.2, "shift_with_the_hole_eV": {"r²SCAN": -0.57, "LAK": -0.6, "HSE06": -0.61}}, {"line": "In 3d of atom 22", "is": "a metal with a share of the trapped electrons", "neighbours": "O at 2.15, 2.20, 2.20, 2.21 and 2.56 Å; nearest metal In at 2.80 Å", "from_the_defect_Å": 4.25, "in_the_perfect_film": "O at 2.11, 2.13, 2.17, 2.20, 2.20 and 2.27 Å; nearest metal Ga at 2.97 Å", "moved_from_there_Å": 0.49, "s_electrons_gained_in_r²SCAN": 0.09, "initial-state_shift_in_r²SCAN_eV": 0.17, "of_which_the_change_from_the_perfect_film_eV": 0.12, "shift_with_the_hole_eV": {"r²SCAN": -0.33, "LAK": -0.36, "HSE06": -0.39}}], "other_atoms_within_4_Å": {"columns": "the atom (and its neighbours), its distance from the defect in Å, its initial-state shift in r²SCAN, and the change in that from the perfect film, in eV", "rows": ["O 128 (In2Ga) 2.31 -0.07 -0.01", "Ga 41 (4 O) 2.34 -0.22 -0.09", "O 139 (In2Ga) 2.67 -0.39 -0.08", "Ga 42 (4 O) 2.83 0.62 0.02", "O 88 (In2Ga) 3.04 -0.26 0.01", "O 165 (InGa2) 3.24 0.75 -0.08", "In 23 (5 O) 3.28 -0.16 -0.07", "In 18 (6 O) 3.35 -0.28 -0.03", "O 124 (In3) 3.35 -0.62 -0.03", "O 112 (InGa2) 3.38 0.30 -0.34", "O 89 (InGaZn) 3.39 -0.32 -0.06", "O 120 (In3) 3.49 -0.72 -0.14", "O 133 (InGa2) 3.59 0.39 -0.02", "In 6 (5 O, was 6 O) 3.61 -0.30 -0.06", "O 75 (InGa2) 3.81 -0.27 -0.04", "O 164 (InGa2Zn) 3.98 0.68 0.10"]}, "initial-state_shifts_in_r²SCAN_of_the_cell's_95_O_other_than_a_hydroxyl's": {"mean_change_from_the_perfect_film_of_the_11_within_4_Å_eV": -0.06, "greatest_eV": {"here": 0.75, "at_the_same_sites_in_the_perfect_film": 0.82}, "number_over_+0.8_eV": {"here": 0, "at_the_same_sites_in_the_perfect_film": 1}}, "rough_addition_to_the_shifts_beside_the_defect_if_it_were_alone,_with_no_background_or_free_carriers,_as_a_point_charge_in_the_film's_calculated_static_permittivity_eV": -0.21, "mean_seconds_for_one_hole_on_16_vCPUs,_with_the_last_two_starting_from_r²SCAN's_orbitals": {"the start in PBEsol": 267, "r²SCAN": 441, "LAK": 445, "HSE06": 2355}, "run_times": ["r²SCAN ground state, with core levels and field gradients, in VASP, 2 runs (168 to 169 atoms): 586 to 793 s each on 16 vCPUs (AMD EPYC, Intel Xeon).", "single points with a core hole in r²SCAN, then LAK, then HSE06, in VASP, 3 runs (169 atoms): 3,100 to 3,898 s each on 16 vCPUs (AMD EPYC, Intel Xeon).", "LAK ground state, with core levels and field gradients, in VASP (169 atoms): 1,122 s on 16 vCPUs (AMD EPYC).", "HSE06 ground state, with core levels and field gradients, in VASP (169 atoms): 3,122 s on 16 vCPUs (Intel Xeon)."]}